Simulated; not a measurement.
{"formula": "BaLa3Cr3TiO12", "space_group": "Pmmm", "property": "lattice thermal conductivity", "of": {"temperature_K": 300}, "method": {"name": "harmonic phonons by finite displacements in r²SCAN+U", "program": "Our DFT code for the forces and phonopy 4.13 for the interpolation, with our own scripts for the force constants and sums", "known_error": "In our tests of r²SCAN, 11 of 136 crystals with a measured structure had an imaginary mode, and in 7 crystals whose lowest mode was at 20i to 73i cm⁻¹, VASP's lay within 9 cm⁻¹ of it."}, "notes": ["Wavevectors q are in the reciprocal axes of the conventional cell.", "The remaining notes are on the crystal's structure and ground state.", "In our tests on oxides, the gap in r²SCAN with a U missed measured ones by 0.5 eV on average, and was about as often too wide as too narrow.", "r²SCAN+U can choose the wrong magnetic order, or give one to a crystal that really has none."], "caution": "Some of these results are doubtful; see the notes after them.", "structure": {"cell": {"a": 3.905, "b": 5.549, "c": 11.009}, "sites": [["Ba", "1a", 0, 0, 0], ["La", "1c", 0, 0, 0.5], ["La", "2r", 0, 0.5, 0.2565], ["Cr", "1h", 0.5, 0.5, 0.5], ["Cr", "2s", 0.5, 0, 0.2521], ["Ti", "1f", 0.5, 0.5, 0], ["O", "1e", 0, 0.5, 0], ["O", "1g", 0, 0.5, 0.5], ["O", "2q", 0, 0, 0.2608], ["O", "4v", 0.5, 0.2508, 0.376], ["O", "4v", 0.5, 0.2628, 0.1303]], "relaxed_in": "r²SCAN+U (U = 1 eV on Cr and 1.4 eV on Ti)", "starting_structure": "a calculated one from the Materials Project"}, "values": {"conductivity_W_per_m_K": null}, "ground_state": {"method": "r²SCAN+U", "program": "our DFT code", "energy_above_hull_meV_per_atom": 26, "magnetic_order": "antiferromagnetic"}, "notes_on_the_results": {"notes": ["No conductivity was calculated, since the Boltzmann equation needs every phonon to be real.", "There are imaginary modes at 6 of the 8 wavevectors that were calculated. The lowest calculated mode is 172i cm⁻¹ at q = (1/2, 0, 0). It has 99% of its kinetic energy on O. O moves furthest. So the crystal would distort at 0 K, unless zero-point motion prevents it. Heat can make such a structure stable, which harmonic phonons can't show."]}, "run_times": {"this_property": ["Our DFT code, r²SCAN+U single point, 97 runs (spin-polarised): from 56 s (40 atoms, 48 k-points) to 4.9 min (80 atoms, 24 k-points) on 16 vCPUs (AMD EPYC), summing to 3.2 h.", "Our DFT code, PBEsol+U single point (40 atoms, 18 k-points, spin-polarised): 31 s on 4 vCPUs (AMD EPYC).", "Our DFT code, PBEsol+U single point (40 atoms, 105 k-points, spin-polarised): 24 s on 16 vCPUs (AMD EPYC).", "Our DFT code, PBEsol+U relaxation (40 atoms, 18 k-points, spin-polarised, 7 steps): 19 s on 16 vCPUs (AMD EPYC).", "Our DFT code, PBEsol+U single point with band energies, 2 runs (40 atoms, 105 k-points, spin-polarised): 32 s (bands at 16 k-points) and 47 s (bands at 48 k-points) on 16 vCPUs (AMD EPYC).", "Our DFT code, PBEsol+U DFPT permittivity and Born charges with their ground state (40 atoms, 32 k-points, further k-points of its own for the field's response, spin-polarised): 4.3 min on 16 vCPUs (AMD EPYC).", "phonopy, phonon spectrum and thermal properties from given force constants (20 atoms): 4 s on 4 vCPUs (AMD EPYC).", "phonopy, phonon density of states from given force constants (20 atoms): 2 s on 4 vCPUs (AMD EPYC).", "Together these used 53 vCPU-hours."]}}